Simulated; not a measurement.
{"formula": "CaLaAuSe3", "space_group": "P2_1/m", "property": "effective masses", "method": {"name": "r²SCAN+rVV10 without spin–orbit coupling or phonons, as the bare bands' conductivity masses, averaged over each edge's carriers at 300 K", "program": "The DFT code and BoltzTraP2 26.3.1", "known_error": "Our tests don't cover masses that fail their checks, or that are from a gap under 0.1 eV."}, "notes": ["Carrier masses, by BoltzTraP2 on the DFT code's bands in r²SCAN+rVV10 without spin–orbit coupling, whose gap is 0.08 eV. They are averaged over the carriers in all of a band edge's valleys at 300 K, with one relaxation time. The figures in these notes are only a guide, and aren't given as values."], "caution": "Some of these results are doubtful; see the notes after them.", "values": {"electron_mass_mₑ": null, "hole_mass_mₑ": null}, "structure": {"cell": {"a": 7.907, "b": 4.137, "c": 9.89, "beta": 103.64}, "sites": [["Ca", "2e", 0.2635, 0.25, 0.2974], ["La", "2e", 0.7052, 0.25, 0.1655], ["Au", "2e", 0.1193, 0.25, 0.5731], ["Se", "2e", 0.0202, 0.25, 0.8109], ["Se", "2e", 0.5766, 0.25, 0.8542], ["Se", "2e", 0.6867, 0.25, 0.468]], "relaxed_in": "r²SCAN+rVV10", "starting_structure": "a calculated one from the Open Quantum Materials Database"}, "ground_state": {"method": "r²SCAN+rVV10", "program": "dft", "energy_above_hull_meV_per_atom": 136, "magnetic_order": "none"}, "notes_on_the_results": {"notes": ["Electrons, whose edge lies at Γ: 0.10 mₑ along b, 0.29 at 13° from [10−1] and 0.82 along [101], with a harmonic mean of 0.21. Their density-of-states mass, with all bands and valleys, is 0.26 mₑ. At the edge's own wavevector, the next band lies 1.05 eV higher. Among the states within 0.1 eV of the edge, that vertical distance falls to about 0.95 eV.", "Holes, whose edge lies at Γ: 0.13 mₑ along b, 0.84 along a and 17.8 normal to the ab plane, with a harmonic mean of 0.33. Their density-of-states mass, with all bands and valleys, is 0.81 mₑ. At the edge's own wavevector, the next band lies 0.89 eV lower. Among the states within 0.1 eV of the edge, that vertical distance falls to about 0.79 eV.", "With a gap under 0.1 eV the masses are unsure, since a slight error in the levels could close it, or change a light mass greatly.", "The remaining notes are on the crystal's structure and ground state.", "In r²SCAN+rVV10, a gap as narrow as this crystal's is often half the real one, or less."]}, "run_times": {"this_property": ["r²SCAN+rVV10 single point with band energies, 6 runs (12 atoms, 140 k-points): from 8 s (bands at 52 k-points) to 36 s (bands at 139 k-points) on 16 vCPUs, summing to 1.9 min.", "BoltzTraP2, band interpolation and Boltzmann transport (12 atoms, 2 bands, 676 irreducible k-points): 18 s on 4 vCPUs (AMD EPYC).", "Together these used 32 vCPU-minutes."]}}